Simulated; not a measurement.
{"formula": "Cs2SiP2", "space_group": "Ibam", "property": "spin–orbit splittings at the band edges", "method": {"name": "r²SCAN with spin–orbit coupling", "program": "dft", "known_error": "In our tests on 11 semiconductors with no atom heavier than tellurium, r²SCAN's split-off energies were typically 5% under the measured ones (in Carrier and Wei, arXiv:cond-mat/0403409), while its gaps are usually too narrow, and its spin splittings have had only one test against measurement (Sakano et al., arXiv:1205.3005)."}, "notes": ["The bands, and so the gap, were made self-consistent with spin–orbit coupling, with no atom moved.", "The crystal has an inversion, which with time reversal keeps every level twofold, so no band's spins are split.", "Coordinates of k are in the reciprocal axes of the conventional cell.", "The remaining notes are on the crystal's structure and ground state.", "The gap in r²SCAN+rVV10 is typically 20 to 30% too narrow, by our tests."], "structure": {"cell": {"a": 7.413, "b": 14.144, "c": 6.171}, "sites": [["Cs", "8j", 0.1624, 0.351, 0], ["Si", "4a", 0, 0, 0.25], ["P", "8j", 0.153, 0.0874, 0]], "relaxed_in": "r²SCAN+rVV10", "starting_structure": "a measured one from the Crystallography Open Database"}, "values": {"r²SCAN_gap_without_the_coupling_eV": 1.62, "r²SCAN_gap_with_the_coupling_eV": 1.62, "valence_top_at": "zone-boundary point k = (0, 1, 0)", "conduction_bottom_at": "near k = (0.34, 0.01, 0.38)", "valence_spin_splitting_meV": 0, "valence_spin_splitting_coefficient_α_eV_Å": 0, "conduction_spin_splitting_meV": 0, "conduction_spin_splitting_coefficient_α_eV_Å": 0}, "ground_state": {"method": "r²SCAN+rVV10", "program": "dft", "energy_above_hull_meV_per_atom": 0, "magnetic_order": "none"}, "notes_on_the_results": {"notes": ["Without the coupling, neither edge is a threefold level that lies clear of the other bands, so no split-off energy is given."]}, "run_times": {"this_property": ["r²SCAN single point, 2 runs (10 atoms): 7 s (32 k-points) and 10 s (135 k-points) on 4 vCPUs (AMD EPYC).", "r²SCAN single point with band energies, 3 runs (10 atoms, 32 k-points): from 10 s (bands at 23 k-points) to 19 s (bands at 49 k-points) on 4 vCPUs (AMD EPYC), summing to 43 s.", "r²SCAN+SOC single point with band energies (10 atoms, 32 k-points, with a search for the band edges over many further k-points): 14 s on 16 vCPUs (AMD EPYC).", "Together these used 7.7 vCPU-minutes."]}}